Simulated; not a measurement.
{"step": "SiH2F2* → SiHF2* + H*", "face": "tetragonal WSi₂(112)", "about": "Part of a network of reactions for the thermal atomic layer deposition of WSi2 on itself. The slab was cut from the crystal at rev-vdW-DF2's lattice (a = 3.226, c = 7.858 Å), and is 8.4 Å thick, with its lowest 57% of atoms held and Si outermost. In rev-vdW-DF2 it had the lowest surface energy of 19 endings of 9 low-index faces that aren't polar, each in its smallest cell, at chemical potentials midway between those of the film's equilibria with its two neighbouring solids. In rev-vdW-DF2's tests of this slab with Cl, CO and an adatom, a finer k-mesh than the energies' moved an energy of adsorption by up to 0.005 eV (0.3%), a wider cell (where the site was the same) by 0.04 eV (2.4%), and more held layers by 0.09 eV (5.5%), where the percentages are of those energies' mean size. Its outer atoms shift off their symmetric places, in patterns that lie within 0.02 eV a cell of one another. The film is taken to be this form of the crystal, though it may grow in another, or be amorphous.", "method": "Plane-wave PAW DFT in our DFT code. rev-vdW-DF2 made the structures and vibrations, from starts that learned potentials proposed, and r²SCAN+rVV10, optB88-vdW and RPBE are single points on those structures. optB88-vdW is close kin to rev-vdW-DF2, so their agreement shows little, and RPBE has no dispersion, so it binds large fragments too weakly. A star marks what is adsorbed. Each fragment is alone in its cell on a clean face, where a film that grows is crowded and rough. Energies are electronic, with no zero-point energy unless they say so. The slab is W24Si60, with its lowest 48 atoms held, in a cell of 1.24 nm² by 27.5 Å, with a dipole correction. Its k-mesh is 2×2 shifted for structures and 3×3 for energies, which are extrapolated from a Gaussian smearing of 0.2 eV. Each energy had a search for lower electronic states. rev-vdW-DF2's also tested for a magnet, and the other methods have spin only where it found one. Wavenumbers are with the slab held still, so by the reduced mass the stretch of a bond to one of its atoms is too low, by up to about half where that atom is much the lighter. Reactants and products are each at their lowest found, and apart, from runs that aren't among those timed here. For a metal complex that any cycle doses, a whole silane, H2, O2, O3 and N2O, that is only among the forms in which it lands from the gas. Free molecules and solids were relaxed in rev-vdW-DF2 too, in cells and meshes of their own, and each method has one cutoff for them and the slab. Atoms count as bonded within 1.22 times the sum of their covalent radii plus 0.1 Å, and hollows of different stacking aren't told apart.", "search": "The learned potential PET-MAD began 18 scans and 40 guesses with the bonds half made, and refined the lowest, which it also tried at 24 other places. Another learned potential climbed from 32 copies of the lowest tops. DFT tried 4 of the lowest paths, and a lower one may exist. Moves between sites and conformers are taken to be faster than the step. One calculator jumped between all these structures, which is the likely cause of any warning on its trajectory's energy.", "known_errors": ["Against 15 barriers of small molecules on Ru, Rh, Ir and NiAl, derived from measurements (three are those of functionals that match molecular beams, one of them RPBE), the mean absolute error was 0.41 eV (46% of the mean size) in rev-vdW-DF2, 0.50 (55%) in r²SCAN+rVV10, 0.35 (39%) in optB88-vdW and 0.16 (18%) in RPBE. On average rev-vdW-DF2 put the 7 from the gas 0.56 eV (77%) too low, the 5 splittings on the surface 0.29 eV (31%) too low and the 3 recombinations 0.28 eV (22%) too high. In rev-vdW-DF2, 29 differences between them of over 0.2 eV (0.87 on average) were 58% off, and 86% had the right sign. So rev-vdW-DF2 missed our pass mark (0.2 eV and 25%, with differences under 50% off and 85% right in sign). RPBE met it. Trends between faces are barely tested. No measured case had a halogen, a precursor or a large ligand, or was on Mo or a silicide.", "A random 162 steps were searched again on PET-MAD alone, about three times as hard and from another seed. In rev-vdW-DF2 its top was over 0.1 eV lower (about 14% of a typical barrier) in 24, and that much higher in 11. Only 10 of the lower ones were converged saddles that lead to the products, and those were at most 0.5 eV lower.", "As a test of the program alone, VASP made r²SCAN+rVV10 single points on the same structures for 1099 steps of smaller fragments without spin. Its barriers differed from our DFT code's by a mean 0.004 eV (0.6% of their mean size), and by at most 0.03."], "outcome": "The top is a saddle that was converged on DFT's forces, with a negative curvature along its mode. DFT relaxations from its two sides gave the structures before and after it. Those could stop at 0.05 eV/Å, so either may be a shelf and no true minimum.", "top_above_the_reactants_eV": {"rev-vdW-DF2": 0.4, "r²SCAN+rVV10": 0.3, "optB88-vdW": 0.51, "RPBE": 0.55, "range": "0.25 eV, 57% of their mean size (0.21 eV without RPBE)"}, "top_above_the_free_molecule_eV": {"rev-vdW-DF2": 0.16, "r²SCAN+rVV10": 0.03, "optB88-vdW": 0.2, "RPBE": 0.65, "range": "0.62 eV, 238% of their mean size (0.17 eV without RPBE)", "signs": "too near zero to tell"}, "reaction_energy_eV": {"rev-vdW-DF2": -1.11, "r²SCAN+rVV10": -1.28, "optB88-vdW": -1.09, "RPBE": -1.11, "range": "0.19 eV, 17% of their mean size (0.19 eV without RPBE)", "signs": "agree"}, "rates": {"about": "By transition-state theory, at kT/h over the highest in free energy of the top and the two sides, with no tunnelling, diffusion or count of equivalent paths. Where two fragments meet, a constant is per site, and is to be multiplied by both coverages. The adsorbate's atoms vibrate harmonically on a rigid slab, with imaginary modes and those under 50 cm⁻¹ raised to that, which understates the entropy of what is loosely bound.", "°C": [200, 300, 400], "forward": {"rev-vdW-DF2_zero_point_change_to_the_top_eV": -0.04, "rev-vdW-DF2_prefactor_over_the_top_at_300_°C_per_s": "1.6e+11", "log10_rate_constant_per_s": {"rev-vdW-DF2": [7.4, 8.0, 8.5], "r²SCAN+rVV10": [8.5, 9.0, 9.3], "optB88-vdW": [6.3, 7.1, 7.7], "RPBE": [5.8, 6.7, 7.4], "range": [2.7, 2.3, 1.9], "range_without_RPBE": [2.2, 1.9, 1.6]}}, "backward": {"rev-vdW-DF2_zero_point_change_to_the_top_eV": -0.02, "rev-vdW-DF2_prefactor_over_the_top_at_300_°C_per_s": "2.3e+12", "log10_rate_constant_per_s": {"rev-vdW-DF2": [-3.5, -0.7, 1.2], "r²SCAN+rVV10": [-4.2, -1.3, 0.7], "optB88-vdW": [-4.4, -1.5, 0.6], "RPBE": [-5.2, -2.1, 0.0], "range": [1.7, 1.4, 1.2], "range_without_RPBE": [0.9, 0.8, 0.6]}}, "from_the_gas": {"about": "Of an ideal gas that is trapped at every collision, and then either leaves or takes this step, on 15 sites a nm².", "collisions_per_site_and_s_at_10_Pa": [9800.0, 8900.0, 8200.0], "log10_chance_per_collision": {"rev-vdW-DF2": [-5.5, -5.1, -4.8], "r²SCAN+rVV10": [-4.1, -4.0, -3.8], "optB88-vdW": [-6.0, -5.5, -5.2], "RPBE": [-10.8, -9.4, -8.5], "range": [6.7, 5.4, 4.7], "range_without_RPBE": [1.9, 1.5, 1.4]}}}, "in_rev-vdW-DF2": {"apart": {"SiH2F2*": "no bond to the slab", "SiHF2*": "Si to 1 Si", "H*": "H to 1 Si"}, "along_the_path": {"before": {"eV_against_the_top_on_the_structures_mesh": -0.4, "parting_Si2–H3_Å": 1.49, "bonded": "no bond to the slab"}, "top": {"eV_against_the_top_on_the_structures_mesh": 0.0, "parting_Si2–H3_Å": 1.69, "bonded": "Si to 1 Si; H to 1 Si"}, "after": {"eV_against_the_top_on_the_structures_mesh": -0.25, "parting_Si2–H3_Å": 2.88, "bonded": "Si to 1 Si; H to 1 Si"}}, "at_the_top": {"bonds_to_the_slab_Å": {"Si2–Si(s)": [2.54], "H3–Si(s)": [1.66]}, "own_bonds_Å": {"F1–Si2": 1.6, "Si2–H3": 1.69, "Si2–H4": 1.49, "Si2–F5": 1.6}, "bader_charge_e": -0.34, "bader_charges_e": {"F1": -0.85, "Si2": 2.73, "H3": -0.74, "H4": -0.62, "F5": -0.85}, "work_function_eV": {"clean": 4.63, "with_it": 4.85}, "largest_move_of_a_slab_atom_Å": 0.08, "wavenumbers_cm-1": "78i 31 54 84 134 270 296 640 656 748 807 884 1091 1418 2116", "structure_Å": "F1 0.00 0.00 2.87; Si2 0.35 1.33 2.05; H3 -1.25 1.69 1.61; H4 1.74 1.28 1.52; F5 0.33 2.55 3.08; Si(s) -1.02 1.89 -0.03"}}, "notes": ["SiH2F2* is taken as it lands from the gas, with no full bond from its Si to the slab. A form with one may be much lower, and may be the one in which it lands on another face."], "run_times": ["a search for a fragment's poses with the learned potential PET-MAD (89 atoms): 742 s on 16 vCPUs (AMD EPYC).", "a search for a step's saddles with the learned potential PET-MAD (89 atoms): 1,990 s on 16 vCPUs (AMD EPYC).", "rev-vdW-DF2 search for a saddle and its ends in our DFT code, with the learned potential PET-MAD choosing the steps, 2 runs (89 atoms): 819 to 977 s each on 16 vCPUs (AMD EPYC).", "rev-vdW-DF2 relaxation of a slab in our DFT code (84 atoms): 26 s on 16 vCPUs (AMD EPYC).", "rev-vdW-DF2 single point on a slab in our DFT code, with a search for lower electronic states, 3 runs (84 to 89 atoms): 15 to 304 s each on 16 vCPUs (AMD EPYC).", "r²SCAN+rVV10 single point on a slab in our DFT code, with a search for lower electronic states, 2 runs (84 to 89 atoms): 90 to 224 s each on 16 vCPUs (AMD EPYC).", "optB88-vdW single point on a slab in our DFT code, with a search for lower electronic states, 2 runs (84 to 89 atoms): 30 to 50 s each on 16 vCPUs (AMD EPYC).", "RPBE single point on a slab in our DFT code, with a search for lower electronic states, 2 runs (84 to 89 atoms): 39 to 63 s each on 16 vCPUs (AMD EPYC, Intel Xeon).", "searches for saddles and their ends with a learned potential, and not DFT (89 atoms): 12 s on one shared H100.", "rev-vdW-DF2 force constants of an adsorbate by finite differences in our DFT code (89 atoms): 562 s on 16 vCPUs (AMD EPYC)."]}